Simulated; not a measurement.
{"formula": "C12H21CuN2Si", "space_group": "P-1", "property": "band gap", "method": {"name": "HSE06, without phonons or spin–orbit coupling, but for the values that name the coupling", "program": "dft", "known_error": "In our tests on crystals of molecules or rare-gas atoms, HSE06's gap was 2 to 4.6 eV narrower than our G₀W₀'s and 3.8 narrower than one measured band gap, though 0.3 above one edge of absorption."}, "values": {"band_gap_eV": 4.29, "gap_type": "direct", "valence_top_at": "Γ", "conduction_bottom_at": "Γ", "least_direct_gap_eV": 4.29, "band_gap_with_spin_orbit_eV": 4.28}, "structure": {"cell": {"a": 8.065, "b": 8.372, "c": 10.676, "alpha": 93.93, "beta": 98.32, "gamma": 112.81}, "sites": [["N", "2i", 0.0065, 0.3566, 0.3142], ["N", "2i", 0.3077, 0.6069, 0.6251], ["H", "2i", 0.0923, 0.9332, 0.2239], ["H", "2i", 0.0461, 0.6621, 0.1497], ["H", "2i", 0.0767, 0.0733, 0.3507], ["H", "2i", 0.1113, 0.0379, 0.7741], ["H", "2i", 0.1745, 0.4195, 0.7403], ["H", "2i", 0.1956, 0.0417, 0.0424], ["H", "2i", 0.2359, 0.8707, 0.4714], ["H", "2i", 0.1974, 0.6898, 0.2936], ["H", "2i", 0.2842, 0.7655, 0.1548], ["H", "2i", 0.2094, 0.0177, 0.5848], ["H", "2i", 0.2707, 0.8059, 0.9209], ["H", "2i", 0.3771, 1.0055, 0.8623], ["H", "2i", 0.3448, 0.379, 0.671], ["H", "2i", 0.3301, 0.5806, 0.0021], ["H", "2i", 0.3369, 0.2964, 0.929], ["H", "2i", 0.4119, 0.546, 0.8022], ["H", "2i", 0.4244, 1.0067, 0.591], ["H", "2i", 0.4136, 0.2117, 0.3149], ["H", "2i", 0.4808, 0.8557, 0.8681], ["H", "2i", 0.4456, 0.3978, 0.4188], ["H", "2i", 0.4961, 0.7691, 0.5197], ["Cu", "2i", 0.1435, 0.4832, 0.4681], ["Si", "2i", 0.2174, 0.7609, 0.684], ["C", "2i", 0.038, 0.0297, 0.2477], ["C", "2i", 0.0975, 0.3416, 0.2143], ["C", "2i", 0.1085, 0.1817, 0.1752], ["C", "2i", 0.1783, 0.6606, 0.1896], ["C", "2i", 0.1823, 0.4871, 0.1512], ["C", "2i", 0.1923, 0.1669, 0.0722], ["C", "2i", 0.2672, 0.468, 0.0499], ["C", "2i", 0.2709, 0.3087, 0.0085], ["C", "2i", 0.2766, 0.9286, 0.5718], ["C", "2i", 0.3093, 0.4802, 0.7154], ["C", "2i", 0.3487, 0.8661, 0.8486], ["C", "2i", 0.4965, 0.6977, 0.601]], "relaxed_in": "r²SCAN+rVV10", "starting_structure": "a measured one from the Crystallography Open Database"}, "ground_state": {"method": "r²SCAN+rVV10", "program": "dft", "energy_above_hull_meV_per_atom": 152, "band_gap_eV": 3.31, "magnetic_order": "none"}, "notes_on_the_results": {"notes": ["The gap with spin–orbit coupling is HSE06's, less the 0.01 eV that the coupling takes from the gap in r²SCAN on this structure.", "The remaining notes are on the crystal's structure and ground state.", "Its volume ends 6% smaller than in the measured structure from which it began. The calculation leaves out thermal and zero-point expansion."]}, "run_times": {"this_property": ["HSE06 single point with band energies (74 atoms, 8 k-points, bands at 6 k-points): 39 s on 32 vCPUs (Intel Xeon).", "r²SCAN single point, 2 runs (74 atoms): 22 s (18 k-points) and 28 s (60 k-points) on 16 vCPUs (Intel Xeon).", "r²SCAN single point with band energies, 4 runs (74 atoms, 18 k-points): from 18 s (bands at 30 k-points) to 73 s (bands at 97 k-points) on 16 vCPUs (Intel Xeon), summing to 2.1 min.", "r²SCAN+SOC single point with band energies (74 atoms, 18 k-points, with a search for the band edges over many further k-points): 48 s on 16 vCPUs (Intel Xeon).", "Together these used 81 vCPU-minutes.", "Of these, the runs added for a study of the band edges with spin–orbit coupling (methods run: r²SCAN, r²SCAN+SOC) used 61 vCPU-minutes.", "A calculation may also rest on runs that weren't added for it."]}}